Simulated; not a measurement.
{"material": "P-62m Pt₂Ge(10-11) on I4₁md TaAs(001)", "family": "joints between two conductors", "design": {"substrate": "TaAs", "film": "Pt2Ge", "fit": 1}, "method": "One abrupt interface between two stoichiometric slabs in vacuum, at 0 K, with the film strained to the substrate. Indices are on the axes of each space group's standard setting. Each crystal was relaxed beforehand in r²SCAN+rVV10 in VASP. The learned potential PET-MAD ranked its faces and endings, and with D3 chose the arrangement, and but for magnetic metals and some other magnets set the film's thinning and inner displacements and each slab's far face, which DFT holds as they are. On earlier builds of our DFT code (PAW, 480 eV, dipole correction), r²SCAN+rVV10 first relaxed up to 6 Å on each side of the interface, and the same atoms of each slab alone, for up to three pairs of endings. The reported pair is the one that then had the highest work of separation less the cost of its two cuts, which is the potential's less what the bare slabs gain in DFT. The (001) of TaAs is cut with its metal outermost. Wherever its bare slab's outer plane isn't yet wholly of As, the method starts that slab again with its outer bilayer slid and turned over, so that each Ta lies over an atom of As in the next bilayer, and each As over one of Ta. The film is then joined to the substrate again. PET-MAD, with D3, tries 48 placings of the two relaxed slabs as rigid bodies, and r²SCAN+rVV10 relaxes the best. That cell ends 1.16 J/m² above the first, so the first is reported. In the reported joined cell, TaAs's outer plane is still wholly of Ta. The other bare slab is the search's own, and may not be its lowest.", "check_against_measurements": {"summary": "The works were compared with published values for 30 pairs. The 6 pairs of solid elements, whose values rest on estimated surface energies, were 0.27 J/m² off (root mean square), but the 24 of a metal on a carbide, nitride or boride, mostly measured as liquid drops and then raised by 28% (the median by which the solid metals' calculated surface energies exceed their liquids' measured surface tensions), were 1.3 J/m² too high on average, and their differences hardly beat predicting none (1.15 against 1.26 J/m²). The work functions of 41 faces, nearly all of elements, were 0.31 eV off, and 0.11 eV too low on average. Works between other compounds, and the distance, are unchecked. About a fifth of the library was added after this comparison: most of its magnets, ordered alloys and semimetals, every crystal of over 24 atoms, and those with Pr, Nd or a noble gas.", "properties": {"work of separation": {"bar": "missed, with an error in a change of 1.18 J/m², against a bar of 0.45 and 1.44 for predicting no change", "least_change_taken_as_resolved": "1.45 J/m²"}, "contact potential": {"bar": "missed, with an error in a change of 0.41 eV, against a bar of 0.30 and 0.82 for predicting no change", "least_change_taken_as_resolved": "0.45 eV"}}}, "warnings": ["Nothing tests how far the two crystals would react in time, or whether this interface could be grown. Other faces, endings or oxygen contents can give very different values."], "caution": "Some of these results are doubtful; see the notes after them.", "substrate": {"formula": "TaAs", "space_group": "I4_1md", "lattice_lengths_A": [3.437, 3.437, 11.67], "face": "(001)", "cells_in_the_ending": 1, "outer_planes_before_relaxing": "Ta, As at 1.0 Å, Ta at 2.9 Å", "on_the_relaxed_bare_face": "each element's outermost atom lies at a depth of 0.0 Å for As and 1.1 Å for Ta", "bare_work_function_eV": 4.34}, "film": {"formula": "Pt2Ge", "space_group": "P-62m", "lattice_lengths_A": [6.712, 6.712, 3.548], "face": "(10-11)", "cells_in_the_ending": 1, "outer_planes_before_relaxing": "Pt, Pt at 0.4 Å, PtGe at 0.9 Å, PtGe at 1.5 Å", "on_the_relaxed_bare_face": "each element's outermost atom lies at a depth of 0.0 Å for Pt and 0.1 Å for Ge", "note": "The lattice lengths are the unstrained crystal's, and the bare levels the strained film's.", "bare_work_function_eV": 5.02}, "fit": "1 cell of Pt₂Ge(10-11) on 4 of TaAs(001), with [1-210] along [010], in 47.3 Å² and 68 atoms; the film is strained by +2.4% and +1.0% in the plane and −2.4% along its normal", "values": {"work_of_separation_J_per_m2": 2.42, "shortest_distance_across_A": 2.58, "contact_potential_eV": 0.68}, "standard_errors": {}, "definitions": {"work_of_separation_J_per_m2": "The energy to part the interface into two relaxed slabs, with the film still strained.", "shortest_distance_across_A": "The shortest distance between an atom of the substrate and one of the film.", "contact_potential_eV": "The film's work function less the substrate's, on the bare faces that join."}, "search": ["the learned potential PET-MAD, with D3's dispersion, relaxed 32 placings of 2 pairs of endings, and has a work of separation of 4.67 J/m² for this one, against its own bare slabs", "TaAs ends, before relaxing and in one cell of its face, in Ta, As at 1.0 Å, Ta at 2.9 Å", "Pt₂Ge ends, before relaxing and in one cell of its face, in Pt, Pt at 0.4 Å, PtGe at 0.9 Å, PtGe at 1.5 Å"], "other_endings": ["ranked 0.30 J/m² behind, before the first pair was started again, was the pair with Pt₂Ge ending in Pt, PtGe at 0.6 Å, PtGe at 1.1 Å, PtGe at 1.7 Å", "only the first pair of endings was started again, so the others' values aren't given"], "bonding": "shortest distance across 2.58 Å (Pt–As, the film's atom first); contacts within 1.17 times their covalent radii and 0.7 Å of both atoms' shortest: Pt–As 4.2 per nm² at 2.58–2.68 Å, Pt–Ta 29.6 per nm² at 2.58–3.36 Å, Ge–Ta 4.2 per nm² at 2.81–2.96 Å", "structure": {"cell_A": [[-6.875, 0.0, 0.0], [-3.437, -6.875, 0.0], [0.0, 0.0, 35.84]], "symbols": "As Ta As Ta As Ta As Ta As Ta As Ta As Ta As Ta As Ta As Ta As Ta As Ta As Ta As Ta As Ta As Ta Pt Pt Ge Pt Ge Ge Pt Pt Pt Pt Pt Ge Pt Ge Ge Pt Pt Pt Pt Pt Ge Pt Ge Ge Pt Pt Pt Pt Pt Ge Pt Ge Ge Pt Pt Pt", "substrate_atoms": 32, "positions_from_the_learned_potential_A": [[-6.87, -1.73, 6.83], [-5.15, -0.01, 7.79], [-6.87, -3.44, 9.8], [-5.15, -1.72, 10.78], [-5.15, -3.43, 12.72], [-3.45, -1.72, 13.7], [-5.12, -1.74, 15.69], [-6.9, -6.81, 16.66], [-3.43, -1.73, 6.83], [-1.71, -0.01, 7.79], [-3.43, -3.44, 9.8], [-1.72, -1.72, 10.78], [-1.72, -3.42, 12.73], [-6.86, -1.72, 13.71], [-1.74, -1.65, 15.6], [-3.45, -6.82, 16.5], [-6.87, -5.17, 6.83], [-5.15, -3.45, 7.79], [-3.43, -0.0, 9.8], [-5.15, -5.16, 10.78], [-1.73, -0.01, 12.73], [-3.44, -5.16, 13.63], [-5.14, -5.14, 15.56], [-3.32, -3.47, 16.65], [-3.43, -5.17, 6.83], [-8.59, -3.45, 7.79], [-6.87, -0.0, 9.8], [-8.59, -5.16, 10.78], [-5.15, -0.01, 12.72], [-6.88, -5.15, 13.66], [-8.6, -5.18, 15.55], [-6.91, -3.5, 16.42], [-7.67, -6.04, 29.01], [-2.34, -3.68, 28.63], [-6.69, -3.73, 28.66], [-7.55, -1.41, 28.1], [-3.17, -1.29, 28.44], [-3.19, -6.0, 28.6], [-5.37, -5.65, 27.64], [-4.71, -2.94, 27.31], [-5.31, -0.22, 26.74], [-7.79, -4.3, 26.35], [-2.44, -1.7, 25.91], [-6.77, -1.84, 25.61], [-4.15, -6.26, 25.23], [-6.71, -6.24, 25.31], [-3.29, -3.9, 25.31], [-5.64, -3.78, 24.61], [-4.58, -1.17, 24.15], [-8.7, -5.19, 23.79], [-8.02, -2.34, 23.42], [-5.89, -6.65, 22.88], [-6.78, -0.04, 22.82], [-4.19, -4.42, 22.13], [-6.71, -4.24, 22.29], [-3.32, -2.05, 22.23], [-5.66, -1.92, 21.53], [-8.12, -6.01, 21.2], [-1.59, -3.02, 20.77], [-1.0, -0.12, 20.5], [-5.18, -4.93, 18.24], [-3.23, -4.86, 19.83], [-3.9, -2.45, 19.06], [-6.33, -2.81, 19.29], [-6.64, -6.86, 19.42], [-5.76, -0.33, 18.76], [-7.94, -4.72, 18.56], [-1.39, -1.75, 18.16]], "relaxed_positions_A": [[-6.87, -1.73, 6.83], [-5.15, -0.01, 7.79], [-6.87, -3.44, 9.8], [-5.15, -1.72, 10.78], [-5.16, -3.43, 12.72], [-3.45, -1.72, 13.72], [-5.12, -1.71, 15.72], [-6.92, -6.78, 16.69], [-3.43, -1.73, 6.83], [-1.71, -0.01, 7.79], [-3.43, -3.44, 9.8], [-1.72, -1.72, 10.78], [-1.72, -3.42, 12.73], [-6.87, -1.71, 13.74], [-1.74, -1.66, 15.66], [-3.45, -6.78, 16.54], [-6.87, -5.17, 6.83], [-5.15, -3.45, 7.79], [-3.43, -0.0, 9.8], [-5.15, -5.16, 10.78], [-1.73, -0.01, 12.73], [-3.44, -5.16, 13.66], [-5.16, -5.13, 15.58], [-3.38, -3.45, 16.7], [-3.43, -5.17, 6.83], [-8.59, -3.45, 7.79], [-6.87, -0.0, 9.8], [-8.59, -5.16, 10.78], [-5.16, -0.01, 12.72], [-6.88, -5.15, 13.67], [-8.61, -5.13, 15.6], [-6.89, -3.49, 16.53], [-7.69, -6.01, 29.06], [-2.36, -3.66, 28.68], [-6.71, -3.71, 28.71], [-7.57, -1.38, 28.15], [-3.19, -1.27, 28.49], [-3.2, -5.98, 28.65], [-5.38, -5.63, 27.69], [-4.73, -2.92, 27.36], [-5.33, -0.2, 26.79], [-7.81, -4.28, 26.4], [-2.45, -1.68, 25.96], [-6.79, -1.82, 25.66], [-4.17, -6.24, 25.28], [-6.73, -6.22, 25.36], [-3.31, -3.88, 25.36], [-5.66, -3.76, 24.66], [-4.6, -1.15, 24.2], [-8.72, -5.17, 23.84], [-8.04, -2.32, 23.47], [-5.88, -6.69, 22.89], [-6.77, -0.05, 22.89], [-4.21, -4.44, 22.18], [-6.74, -4.26, 22.37], [-3.34, -2.08, 22.3], [-5.7, -1.96, 21.61], [-8.08, -6.06, 21.27], [-1.6, -3.07, 20.82], [-0.97, -0.16, 20.52], [-5.11, -5.03, 18.26], [-3.19, -4.95, 19.89], [-3.89, -2.58, 19.16], [-6.34, -2.83, 19.37], [-6.63, -6.95, 19.49], [-5.68, -0.37, 18.78], [-7.87, -4.76, 18.66], [-1.38, -1.71, 18.21]], "largest_force_eV_per_A": 0.059}, "notes_on_the_results": {"warnings": ["TaAs has few states at its Fermi level, which its faces, strain or doping can therefore move, and it's calculated without spin–orbit coupling.", "The joined cell has rearranged, moving an atom of Pt in Pt₂Ge by 1.9 Å, and another search could end elsewhere.", "Alone, the slab of TaAs has rearranged, moving an atom of Ta by 2.1 Å. Its bare levels are that slab's, and the work is measured against it.", "Alone, the slab of Pt₂Ge has rearranged, moving an atom of Pt by 1.5 Å. Its bare levels are that slab's, and the work is measured against it.", "In the joined cell, through much of the slab of Pt₂Ge, some distances between neighbours have changed by about 0.6 Å beyond any strain, so it may no longer have the structure that is named.", "The new slab is one more start, and not a search of the face's reconstructions, and the second joined cell is one more placing. A lower joined cell would have a higher work, and could have another line-up and dipole. The comparison with measurements had each search's own bare slabs and joined cell, so it doesn't test a work that is found this way.", "The pairs of endings were ranked before this one was started again, and another could come first if it were too. The standard errors don't allow for that."]}, "run_times": ["structure search with the learned potential PET-MAD and D3 (68 atoms): 265 s on 16 vCPUs (AMD EPYC).", "r²SCAN+rVV10 relaxation of a slab in our DFT code, 5 runs (32 to 68 atoms): 35 to 262 s each on 16 vCPUs (AMD EPYC, Intel Xeon).", "r²SCAN+rVV10 single point of a slab in our DFT code, 2 runs (68 atoms): 318 to 338 s each on 60 vCPUs (Intel Xeon).", "r²SCAN+rVV10 single point of a slab in our DFT code, 3 runs (32 to 36 atoms): 102 to 342 s each on 16 vCPUs (Intel Xeon).", "r²SCAN+rVV10 single point of a slab in our DFT code, 2 runs (68 atoms): 302 to 363 s each on 32 vCPUs (AMD EPYC, Intel Xeon).", "r²SCAN+rVV10 single point of a slab in our DFT code, 3 runs (32 to 36 atoms): 111 to 309 s each on 16 vCPUs (AMD EPYC, Intel Xeon).", "r²SCAN+rVV10 relaxation of a slab in our DFT code (32 atoms): 248 s on 8 vCPUs (Intel Xeon).", "search of a film's placings with the learned potential PET-MAD and D3 (68 atoms): 47 s on 16 vCPUs (AMD EPYC).", "r²SCAN+rVV10 relaxation of a slab in our DFT code (68 atoms): 210 s on 16 vCPUs (AMD EPYC)."]}